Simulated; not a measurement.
{"formula": "BaHgPdF6", "space_group": "C2", "property": "band gap", "method": {"name": "HSE06, without phonons or spin–orbit coupling, but for the values that name the coupling", "program": "dft", "known_error": "We have no test on such crystals, and in our tests on nine compounds of Pd, Pt or Ir without moments, none an oxide, fluoride or chloride, HSE06 missed the measured gap by 0.3 eV on average, either way."}, "notes": ["If this gap lies between the filled and the empty d levels of Pd, excitations within that shell can absorb light far below it.", "HSE06's band edges were sought on its k-mesh, at points where the ground state's bands lie at or near their edges, and where its own levels pointed to a narrower gap. So a place that symmetry doesn't fix is usually taken from those bands, and is only rough.", "The change that spin–orbit coupling makes to the gap is from HSE06 made self-consistent with it.", "Coordinates of k are in the reciprocal axes of the conventional cell."], "structure": {"cell": {"a": 8.087, "b": 5.692, "c": 7.687, "beta": 120.31}, "sites": [["Ba", "2a", 0, 0, 0], ["Hg", "2b", 0, 0.2996, 0.5], ["Pd", "2b", 0, 0.8005, 0.5], ["F", "4c", 0.126, 0.2969, 0.8115], ["F", "4c", 0.1521, 0.8063, 0.368], ["F", "4c", 0.2263, 0.8004, 0.7675]], "relaxed_in": "r²SCAN", "starting_structure": "a calculated one from the Alexandria database"}, "values": {"band_gap_eV": 3.52, "gap_type": "indirect", "valence_top_at": "Γ", "conduction_bottom_at": "near k = (0, 0.38, 0.5)", "least_direct_gap_eV": 3.76, "least_direct_gap_at": "Γ", "band_gap_with_spin_orbit_eV": 3.46, "least_direct_gap_with_spin_orbit_eV": 3.71}, "ground_state": {"method": "r²SCAN", "program": "dft", "energy_above_hull_meV_per_atom": 29, "band_gap_eV": 2.19, "band_gap_with_spin_orbit_eV": 2.14, "magnetic_order": "none"}, "notes_on_the_results": {"notes": ["The remaining notes are on the crystal's structure and ground state.", "The crystal's relaxation began in space group P1 with 9 atoms in the primitive cell, and ended within 0.03 Å of the higher symmetry of space group C2."]}, "run_times": {"this_property": ["HSE06 single point with band energies, 2 runs (9 atoms): 18 s (36 k-points, bands at 1 k-point) and 40 s (75 k-points, bands at 9 k-points) on 16 vCPUs (Intel Xeon).", "HSE06+SOC single point with band energies (9 atoms, 36 k-points, bands at 1 k-point): 1.8 min on 16 vCPUs (Intel Xeon).", "Together these used 44 vCPU-minutes."]}}